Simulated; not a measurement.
{"formula": "PtAu3Bi6", "space_group": "P2_1/c", "property": "plasma frequency and Fermi velocity", "method": {"name": "r²SCAN+rVV10", "program": "The DFT code and BoltzTraP2 26.3.1", "known_error": "In our tests on 28 metals, its plasma frequencies missed the measured ones by 13% in the median and were mostly too high, most of all in the magnets Fe and FeSn, at 1.7 and 2.6 times the measured."}, "notes": ["BoltzTraP2 interpolated the bands from 6188 irreducible k-points. The sums over the Fermi surface are at 300 K, without spin–orbit coupling. The plasma frequency is Drude's, unscreened. All electrons are taken to have one mean free path λ, which isn't calculated. Correlations that make electrons heavier are left out."], "values": {"plasma_frequency_eV": 3.79, "rms_fermi_velocity_1e5_m_per_s": 5.97, "resistivity_times_mean_free_path_1e-16_ohm_m2": 21.6, "lowest_plasma_frequency_eV": 3.68, "highest_plasma_frequency_eV": 3.87, "resistivity_times_mean_free_path_along_best_axis_1e-16_ohm_m2": 20.8, "resistivity_times_mean_free_path_along_worst_axis_1e-16_ohm_m2": 22.5}, "structure": {"cell": {"a": 7.503, "b": 6.913, "c": 12.054, "beta": 123.69}, "sites": [["Pt", "2a", 0, 0, 0], ["Au", "2d", 0.5, 0, 0.5], ["Au", "4e", 0.3485, 0.1875, 0.8014], ["Bi", "4e", 0.0568, 0.5172, 0.7479], ["Bi", "4e", 0.2236, 0.6479, 0.0878], ["Bi", "4e", 0.3966, 0.1522, 0.0867]], "relaxed_in": "r²SCAN+rVV10", "starting_structure": "a calculated one from the Alexandria database"}, "ground_state": {"method": "r²SCAN+rVV10", "program": "dft", "energy_above_hull_meV_per_atom": 59, "magnetic_order": "none"}, "notes_on_the_results": {"notes": ["The plasma frequency is 3.87 eV at 17° from the normal to the bc plane, 3.81 at 17° from c and 3.68 along b, with a root mean square of 3.79. On their own k-mesh, these sums have 0.40 states per eV and atom at the Fermi level.", "The resistivity times λ is 20.8 × 10⁻¹⁶ Ω m² at 14° from c, 21.5 at 14° from the normal to the bc plane and 22.5 along b, with a harmonic mean of 21.6."]}, "run_times": {"this_property": ["r²SCAN+rVV10 single point with band energies, 22 runs (20 atoms, 90 k-points): from 36 s (bands at 48 k-points) to 3.1 min (bands at 320 k-points) on 16 vCPUs (Intel Xeon), summing to 46 min.", "BoltzTraP2, band interpolation and Boltzmann transport, 5 runs (20 atoms, 9 bands): from 3 s (48 irreducible k-points) to 33 s (2,233 irreducible k-points) on 4 vCPUs (AMD EPYC), summing to 53 s.", "BoltzTraP2, band interpolation and Boltzmann transport (20 atoms, 9 bands, 6,188 irreducible k-points): 1.9 min on 32 vCPUs (AMD EPYC).", "Together these used 13 vCPU-hours."]}}